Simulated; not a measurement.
{"formula": "Ba2Ti3O8", "space_group": "C2/m", "property": "elastic stiffness", "method": {"name": "r²SCAN, from the stresses under small strains with the atoms relaxed, at 0 K", "program": "dft", "known_error": "In our tests of r²SCAN on semiconductors and insulators without moments, the bulk modulus was typically 6% from the measured one (167 crystals), and the shear modulus 4%, mostly too high (57)."}, "notes": ["The remaining notes are on the crystal's structure and ground state.", "In a wide-gap oxide of Ti, V, Nb, Ta, Mo or W, the gap in r²SCAN is typically 0 to 15% below the measured edge of absorption, by our tests."], "caution": "Some of these results are doubtful; see the notes after them.", "structure": {"cell": {"a": 12.451, "b": 6.184, "c": 5.179, "beta": 109.71}, "sites": [["Ba", "4i", 0.2776, 0, 0.8266], ["Ti", "2a", 0, 0, 0], ["Ti", "4h", 0, 0.264, 0.5], ["O", "4i", 0.09, 0, 0.3957], ["O", "4i", 0.4026, 0, 0.5192], ["O", "8j", 0.0881, 0.2157, 0.8802]], "relaxed_in": "r²SCAN", "starting_structure": "a calculated one from the Alexandria database"}, "values": {"bulk_modulus_GPa": null, "shear_modulus_GPa": null, "young_modulus_GPa": null, "poisson_ratio": null, "elastically_stable": null, "elastic_constants_GPa": null, "density_g_per_cm3": 4.83}, "measured": ["Measured on Ba2Ti3O8 (phase not stated): density 5.91 g/cm³."], "ground_state": {"method": "r²SCAN", "program": "dft", "energy_above_hull_meV_per_atom": 77, "magnetic_order": "none"}, "notes_on_the_results": {"notes": ["A strain of about 1% moves atoms by up to 0.18 Å, too far for the stresses to be taken as linear in it, so there are no reliable elastic constants. The crystal is very soft along that motion, or unstable. Atoms of the site O1, counting that element's sites in the structure's order, move furthest, one of them roughly along b, under the strain ε₂ = +1%, ε₄ = −1.5% (x along a and y in the plane of a and b).", "A linear fit to the stresses all the same gives, in GPa, C₁₁ = 180, C₁₂ = 61.3, C₁₃ = 97.0, C₂₂ = 93.9, C₂₃ = 95.6, C₃₃ = 205, C₄₄ = −11.5, C₅₅ = 63.5, C₆₆ = 5.3, C₁₅ = 10.3, C₂₅ = 16.2, C₃₅ = −9.3, C₄₆ = −32.8 (atoms relaxed under strains of about 1%, x along a and y in the plane of a and b). By those the crystal would be mechanically unstable. These numbers may be far off, and don't count as results."]}, "run_times": {"this_property": ["r²SCAN relaxation in a fixed cell for the elastic constants, 8 runs (13 atoms, 120 k-points): from 8 s (4 steps) to 37 s (8 steps) on 16 vCPUs (AMD EPYC), summing to 2.2 min."]}}